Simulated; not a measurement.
{"film": "amorphous In–Ga–Zn oxide (In:Ga:Zn = 2:1:2)", "defect": "a doubly ionised oxygen vacancy", "series": "Oxygen vacancies in whole cells of amorphous In–Ga–Zn oxides, from film to film", "method": "Plane-wave PAW DFT in our DFT code, at the one k-point (¼, ¼, ¼) and at the film's own fixed lattice. r²SCAN found the structures, with the middle of a smooth cutoff at 330 eV in the searches and then at 540 eV. HSE06, DD-PBE0 and HISS are single points at those structures, at 510 eV. DD-PBE0 has 1/ε∞ = 0.265 of exact exchange, by the film's calculated ε∞, and HISS is a double range-separated hybrid. An even number of electrons was relaxed without spin, and then tested for a lower magnetic state in r²SCAN, but not in the hybrids. \"HSE06, relaxed\" has each structure converged again in HSE06. The search alone was at the k-point (½, ½, ½). A site is named by the metals about its O in the perfect film. A vacancy's site is the O's place that is left over when all O are matched to those by the least movement. The vacancy was relaxed at every O, and again with each near O halfway into it. Further starts came from a learned potential, which relaxed nine hard shakes at every O, and annealed the 16 lowest sites for 16 ps at up to 900 K. The neutral vacancy was relaxed at every O and about the lowest ionised forms, with metals drawn together, but had no anneal of its own, which may raise the level. A neutral form counts only if it keeps its electrons, though one that gives them to the conduction band may lie lower. A minimum or a hop wasn't kept if its atoms that move over 0.5 Å (16 or more, for a neutral form) form a chain across the cell, and so join their own images. A glass can relax for good when it's disturbed. So at low or limiting minima the defect was undone and the film relaxed, and any gain of over 0.05 eV was added back there, and at each minimum that is nearer to that film than to the first. That test can miss a gain, so a low site may still owe some of its depth to one. It can also find a gain that a form hadn't taken, which puts that form too high. A vacancy's O was put back in its own place and in other holes, 24 of them for the lowest sites. Hops between those minima were then tried in rounds, the likeliest to carry the flow first, by nudged elastic bands, and each saddle was converged and relaxed down both sides. It gets the lesser of their gains, and lies no lower than either. A converged elastic band also joins its own ends, at its top, and a low one that failed to was run longer, with twice the images. A band can step over a narrow saddle or a gain, or pass through a minimum or a hop that spans the cell, and so may join its ends too low. A minimum's chain across the cell was counted from the first film. But once the search had ended, up to two refused minima of charge +2 were tested further, if they lay over 0.05 eV under the lowest and had no chain as counted from a film that had relaxed for good. Each was kept if it stayed that low after more tests for a gain, and also after allowing for its change against plain vacancies in a cell four times as large. A gain that those tests found was also added back at any kept minimum that is nearer to its film than to every earlier one. The long-range barrier is the top of the lowest way that was found from a site to its own periodic image, over the cell's lowest site, without the zero-point energy. The diffusivity D is that of one defect in equilibrium on the whole periodic network, as the mean of three axes. The search aims at the lowest way in any direction, so D is often that of one channel, which repeats from cell to cell. Rates are from harmonic transition-state theory with quantum modes and no thermal expansion, times Skodje and Truhlar's tunnelling factor for a parabolic barrier. A prefactor is one saddle's rate divided by exp(−barrier/kT), so it includes the zero-point energy, which the barrier leaves out. Every method's rate has r²SCAN's prefactor, in which any other mode within 15 cm⁻¹ of zero counts as 15. The modes are the whole cell's, at the search's settings. A site's share of the time includes its vibrations' free energy, and a rate from the lowest site counts only for that site's share. Only the sites and saddles that matter most were converged at 540 eV, and have their own hybrids and modes. The rest keep the search's energies, moved as those moved on average, though a hybrid can reorder them by a few tenths of an eV. A linear fit of ours, of the hybrids' energies to interatomic distances, then picked any further minima of charge +2 that a hybrid might put under the lowest, and up to three of those were converged too. One was passed over if it lay in another relaxed film, or if its own or a neighbour's undoing showed a gain in r²SCAN, or by that fit one of over half its depth in a hybrid. No value is the fit's. It also picked saddles to converge, where their assumed heights made a hybrid's way across seem too low or too high. A step's free energy is never taken as lower than that of either end. Where unconverged minima more than halved D in that way, the weightiest were converged too. A missed hop would make D too low, and a missed deeper site too high. A real film also has rarer and deeper sites than one cell, and other defects that trap, so fewer defects should move more slowly there. A formation energy has the Fermi level at the same method's conduction edge, with the atoms at rest, counts O from ½O₂ and H from ½H₂, and has Kumagai and Oba's correction for a charge's images, as the mean over the cell's converged structures at that charge. The level is the Fermi level at which the lowest forms that were found at the two charges tie, wherever they lie in the cell. It's counted from that edge, so one in the gap is negative. D is the vacancy's, as the net flow of O that it carries, and not a tracer's. D at the edge is for the Fermi level at the conduction edge, if the ionised vacancy freely becomes the cell's lowest neutral one, which is assumed not to move. That one's hops would raise it, and a lower neutral form would lower it. It leaves out the charge +1, and the change in vibrations between those two. In, Ga and Zn count as bonded to O within 2.65, 2.35 and 2.5 Å, and to H within 2.45, 2.2 and 2.25. A bond to O is broken or made if it passes that by 0.15 Å on both sides. Each quantity is over those cells that have it. Without the gains that were added back, r²SCAN's mean barrier in the search would be 1.65 eV and not 1.43.", "film's_making": "The film is modelled by 7 cubic, periodic and stoichiometric cells of 161 atoms, with no surface and no hydrogen of their own. A learned potential cooled each from a melt, at 10 K/ps from 1,900 to 700 K, at no pressure. 1 more of this film's cells was dropped for beginning to crystallise. r²SCAN relaxed the cells to zero pressure, though a cube keeps a shear stress of about 1 GPa, and aged them: it put a vacancy (neutral, and +2) or a proton at each O, or a hydride beside each metal atom, relaxed, undid that and relaxed again, and kept any form that was over 0.04 eV lower with no O–O or metal–metal bond. A wider search can still find lower ones. A sputtered or ALD film isn't made so, and its structure may differ.", "known_errors": {"sites": "In six cells of different compositions, r²SCAN's search for the ionised vacancy went on with more starts at every O, about 65% more hops and a longer anneal at 1,000 K, which lowered the lowest site in two, by 0.05 and 0.15 eV (2 and 10% of the long-range barrier). None of those cells was of lowered density. A minimum that is nearer to several relaxed films than to the first takes the greatest of their gains, which may be too much. At the search's own sites every method takes r²SCAN's gain, which the lowest has in about a third of the cells. Some of a site's depth in a hybrid may be a gain of the film's that r²SCAN lacks. The remaining tests were of defects at single sites in such films. Forms in five compositions were relaxed again in cells eight times as large, in r²SCAN at the lower cutoff and with no new search. Some bare vacancies then gave their electrons to the band, and fell by 0.4 to 1.5 eV (30% of r²SCAN's gap or more), so the small cell can hold forms that a film wouldn't. They were all three neutral ones whose filled level lay within 0.3 eV of the conduction edge, three of 13 from there to 0.7, and seven of nine at +1 within 0.6, but none of 13 deeper forms. With electrons kept at the defect, 39 levels moved by 0.05 eV (root mean square; 4% of that gap), and 81 formation energies by 0.06, but 20 others, in which more than five atoms move over 0.5 Å, by 0.18 (15%). At the same structures, 16 r²SCAN levels differed in VASP by 0.04 eV, and 40 formation energies by 0.07 (root mean squares; 3 and 5% of the gap). From each method's conduction edge, 29 levels lay on average 0.57 eV higher in r²SCAN than in the RPA with G₀W₀'s edge, and 0.40 higher in HSE06 (19 and 14% of G₀W₀'s gap). DD-PBE0's and HISS's differed from the RPA's by 2 and 5% of it (root mean squares), though their gaps are 17% wider.", "diffusion": "An ionised vacancy's change fills much of so small a cell, so one cell's figures are rough. In six cells of different compositions, r²SCAN's search went on with more starts at every O, about 65% more hops and a longer anneal at 1,000 K. That found a lower way across in three, by 0.10 to 0.32 eV, and moved the barrier by 0.13 eV (root mean square; 9%) and D at 300 °C by 0.9 of a decade. In 12 cells the lowest site and the two weightiest saddles were converged again in a cell eight times as large, in r²SCAN at the lower cutoff and with no new search. The heights of 19 saddles moved by 0.27 eV (root mean square; 19% of the mean barrier), and by up to 0.8, while 5 didn't converge. None of those cells was of lowered density. A minimum that is nearer to several relaxed films than to the first takes the greatest of their gains, which may be too much. At the search's own sites every method takes r²SCAN's gain, which the lowest has in about a third of the cells. Some of a site's depth in a hybrid may be a gain of the film's that r²SCAN lacks. The remaining tests were of single hops in such films. At the full cutoff and with opposite finite differences, 12 hops' r²SCAN prefactors moved by 0.08 of a decade (root mean square; 20%), but the harmonic approximation itself wasn't tested. At the same structures, 31 r²SCAN barriers differed in VASP by 0.05 eV (root mean square; 6%). Against the RPA at the same structures, 36 barriers of defects with H were on average 12% lower in r²SCAN, and 7 to 8% in HSE06 and DD-PBE0, while HISS's scattered by 12%. For 24 of bare vacancies, the root mean square difference was 5% in HSE06 and DD-PBE0, 10% in r²SCAN and 14% in HISS."}, "lab_check": {"sites": "We found no measured thermodynamic level or formation energy of this defect in an amorphous film, so those and their trends with composition are unchecked. In crystalline ZnO, each method makes the vacancy deep, with no stable +1 charge, as is observed. Its filled level's depth there was 32% (1.0 eV) less than its absorption peak's energy in HSE06, which misses our bar of 0.8 eV, and 9 to 11% less in DD-PBE0 and HISS. With no bar set, 53 neutral vacancies' filled levels in amorphous InGaZnO₄ were compared with the mean optical depths of states in two sorts of transistor, which were put down to vacancies only by comparison with DFT. On average HSE06's were 17 and 31% too shallow, DD-PBE0's 36 and 13% too deep, and HISS's within 15%. HSE06's gap of amorphous InGaZnO₄ is 21% under measured ones, and DD-PBE0's and HISS's are 8 to 9% over.", "diffusion": "We found no measured barrier or rate that is known to be this defect's, so these values are unchecked. Models of films' anneals and transistors' drift that were built on like calculations have missed their tests against measurements."}, "density_g/cm³": 6.03, "cells": 7, "the level (+2/0) between a cell's lowest forms, from the conduction edge, in eV": {"cells": 7, "mean": {"r²SCAN": 0.52, "HSE06": 0.3, "DD-PBE0": -0.05, "HISS": 0.04, "HSE06, relaxed": 0.27}, "standard_deviation": {"r²SCAN": 0.17, "HSE06": 0.17, "DD-PBE0": 0.17, "HISS": 0.19, "HSE06, relaxed": 0.17}, "least": {"r²SCAN": 0.37, "HSE06": 0.14, "DD-PBE0": -0.21, "HISS": -0.18, "HSE06, relaxed": 0.1}, "most": {"r²SCAN": 0.82, "HSE06": 0.62, "DD-PBE0": 0.28, "HISS": 0.38, "HSE06, relaxed": 0.59}}, "a cell's lowest formation energy at charge +2, with the Fermi level at the conduction edge, in eV": {"cells": 7, "mean": {"r²SCAN": 1.51, "HSE06": 1.69, "DD-PBE0": 2.42, "HISS": 2.57, "HSE06, relaxed": 1.75}, "standard_deviation": {"r²SCAN": 0.22, "HSE06": 0.2, "DD-PBE0": 0.2, "HISS": 0.19, "HSE06, relaxed": 0.2}, "least": {"r²SCAN": 1.17}, "most": {"r²SCAN": 1.81, "HSE06": 1.92, "DD-PBE0": 2.65, "HISS": 2.74, "HSE06, relaxed": 1.97}}, "a cell's lowest formation energy at charge 0, with the Fermi level at the conduction edge, in eV": {"cells": 7, "mean": {"r²SCAN": 2.55, "HSE06": 2.29, "DD-PBE0": 2.33, "HISS": 2.64, "HSE06, relaxed": 2.3}, "standard_deviation": {"r²SCAN": 0.14, "HSE06": 0.17, "DD-PBE0": 0.18, "HISS": 0.25, "HSE06, relaxed": 0.17}, "least": {"r²SCAN": 2.35, "HSE06": 2.08, "DD-PBE0": 2.11, "HISS": 2.34, "HSE06, relaxed": 2.07}, "most": {"r²SCAN": 2.8, "HSE06": 2.53, "DD-PBE0": 2.57, "HISS": 2.91, "HSE06, relaxed": 2.53}}, "the long-range barrier at charge +2, in eV": {"cells": 7, "mean": {"r²SCAN": 1.43, "HSE06": 1.46, "DD-PBE0": 1.48, "HISS": 1.66, "HSE06, relaxed": 1.46}, "standard_deviation": {"r²SCAN": 0.13, "HSE06": 0.12, "DD-PBE0": 0.11, "HISS": 0.14, "HSE06, relaxed": 0.12}, "least": {"r²SCAN": 1.26, "DD-PBE0": 1.36, "HISS": 1.46}, "most": {"r²SCAN": 1.6, "HSE06": 1.61, "HSE06, relaxed": 1.62}}, "D's activation energy from 100 to 400 °C, in eV": {"cells": 7, "mean": {"r²SCAN": 1.42, "HSE06": 1.43, "DD-PBE0": 1.46, "HISS": 1.65, "HSE06, relaxed": 1.44}, "standard_deviation": {"r²SCAN": 0.11, "HSE06": 0.1, "DD-PBE0": 0.1, "HISS": 0.1, "HSE06, relaxed": 0.11}, "least": {"HSE06": 1.34, "DD-PBE0": 1.37, "HISS": 1.49, "HSE06, relaxed": 1.31}, "most": {"HSE06": 1.61, "DD-PBE0": 1.61, "HSE06, relaxed": 1.64}}, "the formation energy at charge +2 at the top of the lowest way of hops across a cell, with the Fermi level at the conduction edge, in eV": {"cells": 6, "mean": {"r²SCAN": 2.93, "HSE06": 3.13, "DD-PBE0": 3.89, "HISS": 4.22, "HSE06, relaxed": 3.2}, "standard_deviation": {"r²SCAN": 0.13, "HSE06": 0.13, "DD-PBE0": 0.13, "HISS": 0.15, "HSE06, relaxed": 0.14}, "least": {"r²SCAN": 2.7, "HSE06": 2.89, "DD-PBE0": 3.65, "HISS": 3.97, "HSE06, relaxed": 2.94}, "most": {"r²SCAN": 3.07, "HSE06": 3.27, "DD-PBE0": 4.01, "HISS": 4.38, "HSE06, relaxed": 3.33}}, "log10 of D, in cm²/s, at 100 °C": {"cells": 7, "mean": {"r²SCAN": -20.8, "HSE06": -20.9, "DD-PBE0": -21.2, "HISS": -23.3, "HSE06, relaxed": -20.9}, "standard_deviation": {"r²SCAN": 2.0, "HSE06": 1.6, "DD-PBE0": 1.5, "HISS": 0.9, "HSE06, relaxed": 1.8}}, "log10 of D, in cm²/s, at 200 °C": {"cells": 7, "mean": {"r²SCAN": -16.7, "HSE06": -16.8, "DD-PBE0": -16.9, "HISS": -18.6, "HSE06, relaxed": -16.7}, "standard_deviation": {"r²SCAN": 1.7, "HSE06": 1.4, "HISS": 0.7, "HSE06, relaxed": 1.5}}, "log10 of D, in cm²/s, at 300 °C": {"cells": 7, "mean": {"r²SCAN": -14.1, "HSE06": -14.1, "DD-PBE0": -14.2, "HISS": -15.5, "HSE06, relaxed": -14.1}, "standard_deviation": {"r²SCAN": 1.5, "DD-PBE0": 1.2, "HISS": 0.7, "HSE06, relaxed": 1.4}}, "log10 of D, in cm²/s, at 400 °C": {"cells": 7, "mean": {"r²SCAN": -12.3, "HSE06": -12.3, "DD-PBE0": -12.4, "HISS": -13.3, "HSE06, relaxed": -12.2}, "standard_deviation": {"r²SCAN": 1.4, "HSE06": 1.2, "DD-PBE0": 1.1, "HISS": 0.6, "HSE06, relaxed": 1.2}}, "log10 of D at the edge, in cm²/s, at 100 °C": {"cells": 7, "mean": {"r²SCAN": -20.8, "HSE06": -20.9, "DD-PBE0": -23.5, "HISS": -24.5, "HSE06, relaxed": -20.9}, "standard_deviation": {"r²SCAN": 2.0, "HSE06": 1.6, "HISS": 1.2, "HSE06, relaxed": 1.8}}, "log10 of D at the edge, in cm²/s, at 200 °C": {"cells": 7, "mean": {"r²SCAN": -16.7, "HSE06": -16.8, "DD-PBE0": -18.7, "HISS": -19.5, "HSE06, relaxed": -16.7}, "standard_deviation": {"r²SCAN": 1.7, "HSE06": 1.4, "DD-PBE0": 1.1, "HISS": 1.0, "HSE06, relaxed": 1.5}}, "log10 of D at the edge, in cm²/s, at 300 °C": {"cells": 7, "mean": {"r²SCAN": -14.1, "HSE06": -14.1, "HSE06, relaxed": -14.1}, "standard_deviation": {"r²SCAN": 1.5, "DD-PBE0": 1.0, "HISS": 0.8, "HSE06, relaxed": 1.4}}, "log10 of D at the edge, in cm²/s, at 400 °C": {"cells": 7, "mean": {"r²SCAN": -12.3, "HSE06": -12.3, "DD-PBE0": -13.4, "HISS": -13.9, "HSE06, relaxed": -12.2}, "standard_deviation": {"r²SCAN": 1.4, "HSE06": 1.2, "DD-PBE0": 0.9, "HISS": 0.7, "HSE06, relaxed": 1.2}}, "r²SCAN's_energy_at_charge_+2_after_a_plain_relaxation,_over_its_cell's_mean,_by_the_metals_about_the_O_eV": {"In2Zn": "-0.34, with a standard deviation of 0.73 over 43 sites", "In2Ga2": "-0.32, with a standard deviation of 0.55 over 12 sites", "GaZn3": "-0.23, with a standard deviation of 0.74 over 19 sites", "InZn3": "-0.20, with a standard deviation of 0.52 over 42 sites", "In3Ga": "-0.10, with a standard deviation of 0.69 over 24 sites", "In2GaZn": "-0.10, with a standard deviation of 0.76 over 66 sites", "In3": "-0.06, with a standard deviation of 0.49 over 23 sites", "In2Zn2": "-0.03, with a standard deviation of 0.64 over 72 sites", "Ga2Zn2": "0.01, with a standard deviation of 0.62 over 10 sites", "In2Ga": "0.02, with a standard deviation of 0.81 over 34 sites", "In3Zn": "0.04, with a standard deviation of 0.73 over 60 sites", "InGa2": "0.05, with a standard deviation of 0.70 over 18 sites", "InGaZn2": "0.05, with a standard deviation of 0.73 over 62 sites", "InGaZn": "0.08, with a standard deviation of 0.69 over 57 sites", "InZn2": "0.10, with a standard deviation of 0.80 over 17 sites", "In4": "0.40, with a standard deviation of 0.64 over 17 sites", "GaZn2": "0.43, with a standard deviation of 0.66 over 15 sites", "Ga2Zn": "0.46, with a standard deviation of 0.74 over 21 sites", "InGa2Zn": "0.65, with a standard deviation of 0.70 over 9 sites"}}